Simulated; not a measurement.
{"formula": "Li3Mg5GeBi3", "space_group": "R3m", "property": "effective masses", "method": {"name": "r²SCAN+rVV10 without spin–orbit coupling or phonons, as the bare bands' conductivity masses, averaged over each edge's carriers at 300 K", "program": "The DFT code and BoltzTraP2 26.3.1", "known_error": "In our tests on two lead chalcogenides, of whose gaps spin–orbit coupling takes much, masses without it were about four times the measured ones or more."}, "notes": ["A carrier's mass is the harmonic mean over directions.", "The distance to the next band is the least at one k-point, among the states within 0.1 eV of the edge.", "Spin–orbit coupling splits a degenerate valence top, and can make the holes' density-of-states mass lighter.", "Coordinates of k are in the reciprocal axes of the conventional cell.", "The remaining notes are on the crystal's structure and ground state.", "The ground state's two gaps alone don't show whether spin–orbit coupling has inverted the bands.", "Without spin–orbit coupling, the gap in r²SCAN+rVV10 of a compound of Pb, Bi or Po can be far wider than the real one, as it is in PbTe and Bi₂Te₃.", "With spin–orbit coupling a gap in r²SCAN+rVV10 is usually too narrow, unless the bands are inverted, so it needn't be nearer the real one than the gap without."], "caution": "Some of these results are doubtful; see the notes after them.", "values": {"electron_mass_mₑ": 0.3, "electron_masses_by_direction_mₑ": {"in the ab plane": 0.23, "along c": 0.63}, "electron_density_of_states_mass_mₑ": 0.72, "effective_density_of_conduction_states_at_300_K_per_cm3": 1.5e+19, "conduction_bottom_at": "zone-boundary point k = (0, 0.5, 1)", "distance_to_the_next_conduction_band_eV": 0.34, "hole_mass_mₑ": 0.41, "hole_masses_by_direction_mₑ": {"in the ab plane": 0.33, "along c": 0.77}, "hole_density_of_states_mass_mₑ": 1.2, "effective_density_of_valence_states_at_300_K_per_cm3": 3.5e+19, "valence_top_at": "Γ", "distance_to_the_next_valence_band_eV": 0.0}, "structure": {"cell": {"a": 4.687, "c": 46.344}, "sites": [["Li", "3a", 0, 0, 0], ["Li", "3a", 0, 0, 0.2471], ["Li", "3a", 0, 0, 0.4951], ["Mg", "3a", 0, 0, 0.1171], ["Mg", "3a", 0, 0, 0.3727], ["Mg", "3a", 0, 0, 0.6221], ["Mg", "3a", 0, 0, 0.7424], ["Mg", "3a", 0, 0, 0.8708], ["Ge", "3a", 0, 0, 0.0587], ["Bi", "3a", 0, 0, 0.3099], ["Bi", "3a", 0, 0, 0.5585], ["Bi", "3a", 0, 0, 0.8074]], "relaxed_in": "r²SCAN+rVV10", "starting_structure": "a calculated one, made by putting other elements into a structure from the Materials Project or the Crystallography Open Database and relaxing it with the learned potential PET-OMat"}, "ground_state": {"method": "r²SCAN+rVV10", "program": "dft", "energy_above_hull_meV_per_atom": 21, "magnetic_order": "none"}, "notes_on_the_results": {"notes": ["Spin–orbit coupling, which is left out, takes much of HSE06's gap, so the real masses may be far from these, and even several times lighter.", "Two bands meet at the valence top, to within 5 meV.", "Spin–orbit coupling may invert these bands, which would make these masses false."]}, "run_times": {"this_property": ["r²SCAN+rVV10 single point with band energies, 2 runs (12 atoms, 100 k-points): 16 s (bands at 1 k-point) and 26 s (bands at 24 k-points) on 4 vCPUs (Intel Xeon).", "r²SCAN+rVV10 single point with band energies, 5 runs (12 atoms, 100 k-points): from 20 s (bands at 140 k-points) to 60 s (bands at 320 k-points) on 16 vCPUs (Intel Xeon), summing to 3.0 min.", "BoltzTraP2, band interpolation and Boltzmann transport (12 atoms, 9 bands, 636 irreducible k-points): 13 s on 4 vCPUs (AMD EPYC).", "Together these used 51 vCPU-minutes."]}}